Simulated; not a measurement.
{"formula": "FeSn", "space_group": "P6/mmm", "property": "core-level shift in X-ray photoemission", "of": {"line": "Sn 3d", "reference": "white tin, in space group 141"}, "method": {"name": "r²SCAN without spin–orbit coupling, with a core electron lifted to the Fermi level on one atom in a supercell of 36 atoms, and the valence electrons relaxed (ΔSCF). Our own script subtracts the reference crystal's result", "program": "VASP 6.6.1", "known_error": "Our only tests on magnets were ten lines of Fe, Co, Ni, NiO, Co₃Sn₂S₂, CuBi₂O₄ and VN (to which r²SCAN gives moments), of which divalent Cu's lay 1.5 eV below the measured one, and the others from 0.7 below to 0.4 above, while in ionic oxides without moments most lines were about 1 eV too high."}, "notes": ["The sites of Sn are numbered as the structure lists them, and a value without a site is the mean over its atoms.", "A positive shift is a higher binding energy than the reference's. The initial-state part is from the level's depth in the ground state, and the screening part is positive where the hole is screened less well than in the reference. Satellites, vibrations and surfaces are left out.", "The level's depth is from the crystal's own cell, and the screening part from two runs of the supercell with the same settings, with the hole and without. There the hole's atom is a species of its own, and the others may have softer PAW files.", "The reference was calculated at its measured structure.", "The remaining notes are on the crystal's structure and ground state.", "r²SCAN puts the magnetic metals Cr, Fe and Co too low in energy beside many of their compounds, so one that has been made can seem unstable, most of all where that element is among its competing phases. r²SCAN puts grey tin, the reference for Sn, about 0.1 eV per atom too far below white tin, the metal (against the real difference in Mehl et al., arXiv:2010.07168). So a metal's formation energy can be about 0.1 eV too high for each Sn atom, as our fit to measured intermetallics also finds, with a wide scatter. That changes its energy above the hull only where elemental Sn is a competing phase.", "r²SCAN can give a metal moments that are too large, or that the real one lacks, and can choose the wrong order."], "structure": {"cell": {"a": 5.31, "c": 4.515}, "sites": [["Fe", "3f", 0.5, 0, 0], ["Sn", "1a", 0, 0, 0], ["Sn", "2d", "1/3", "2/3", 0.5]], "relaxed_in": "r²SCAN", "starting_structure": "a measured one from the Crystallography Open Database"}, "values": {"binding_energy_from_the_fermi_level_eV": 485.02, "binding_energy_shift_eV": 0.12, "initial_state_part_eV": 0.06, "screening_part_eV": 0.05, "binding_energy_from_the_fermi_level_by_site_eV": {"Sn1": 484.84, "Sn2": 485.11}, "binding_energy_shift_by_site_eV": {"Sn1": -0.06, "Sn2": 0.21}, "initial_state_part_by_site_eV": {"Sn1": 0.02, "Sn2": 0.08}, "screening_part_by_site_eV": {"Sn1": -0.08, "Sn2": 0.12}, "counted_from": "the Fermi level", "reference_counted_from": "the Fermi level"}, "ground_state": {"method": "r²SCAN", "program": "our DFT code", "energy_above_hull_meV_per_atom": 69, "magnetic_order": "ferromagnetic"}, "notes_on_the_results": {"notes": ["The spins were started in the crystal's ferromagnetic order. The reference, white tin, is calculated with no moments allowed, so any shift includes what the moments themselves do."]}, "run_times": {"this_property": ["VASP, r²SCAN ground state with its core levels, 2 runs: 51 s (2 atoms, 4,320 k-points) and 3.7 min (6 atoms, 1,100 k-points, spin-polarised) on 16 vCPUs (AMD EPYC).", "VASP, r²SCAN ΔSCF core-level binding energy from a ground state and a core-hole run, 3 runs: from 2.8 min (32 atoms, 3×3×3 k-mesh) to 11 min (36 atoms, 4×4×4 k-mesh, spin-polarised) on 16 vCPUs (AMD EPYC), summing to 23 min.", "Together these used 7.3 vCPU-hours.", "Its runs, timed or not, include those on its reference."]}}